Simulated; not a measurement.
{"material": "amorphous Si₅₆Al₂₄B₂₀ oxynitride with 49% N", "family": "silicate glasses and oxynitrides", "design": {"base": "Si", "second": "Al", "second_percent": 24, "third": "B", "third_percent": 20, "fourth": null, "fourth_percent": 0, "nitrogen": 49}, "nominal_atomic_percent": {"Al": 9.88, "B": 8.23, "N": 28.83, "O": 30.01, "Si": 23.05}, "method": "One cell of this glass, which learned potentials quenched from the melt and DFT then relaxed. One cell's values scatter about the glass's. Springs kept the hot anions from pairing. So fast a quench leaves more disorder than a real glass has, and the composition may really crystallise or unmix. VASP then calculated the cells in r²SCAN+rVV10 at one k-point, without spin. A learned potential proposes how the ions follow a strain or a field, and directions in which it slides are pinned. That can leave one cell's modulus a fifth too high. The moduli are Voigt's averages, an upper bound. Neighbours are counted within 1.32 times the cation's usual distance to its three nearest anions, and their means are over the cations. The mean bond length averages each kind of bond's median. The formation energy is from the elements' crystals and molecules, with no correction. The electrons' responses are plain r²SCAN's. The spectrum is of independent electrons on a finer mesh, with the empty bands raised by HSE06's shift. Tauc's line is fitted where α is 30,000 to 200,000 per cm, and no gap is given where it ends well below the cells' lowest transitions. The index is at 633 nm, from ε∞ in a finite field, with that spectrum's dispersion.", "check_against_measurements": {"summary": "Against measurements on dense films and bulk glasses of oxides and oxynitrides, this method's mean error, and its root-mean-square error in a change, were: density 1% low and 5% (45 cases); Young's modulus 18% low and 21% (29 cases); index 1% high and 3% (34 cases); dielectric constant κ 3% low and 37% (76 cases); Tauc gap 13% low and 23% (31 cases, and 1 with no value). Over amorphous materials of all sorts, they were 1% high and 2% for 50 bond lengths, and 1% high and 13% for 53 coordination numbers. No formation energy or thermal conductivity was compared.", "properties": {"density": {"bar": "met", "least_change_taken_as_resolved": "12%"}, "Young's modulus": {"bar": "missed, with an error in a change of 21% (23% among films), against a bar of 11% and 64% for predicting no change", "least_change_taken_as_resolved": "26%"}, "refractive index": {"bar": "missed, with an error in a change of 4.1% among films, against a bar of 3.5% and 19% for predicting no change", "least_change_taken_as_resolved": "7%"}, "dielectric constant κ": {"bar": "missed, with an error in a change of 37% (45% among films), against a bar of 15% and 90% for predicting no change", "least_change_taken_as_resolved": "45%"}, "Tauc gap": {"bar": "missed, with an error in a change of 23%, against a bar of 9% and 39% for predicting no change", "least_change_taken_as_resolved": "26%"}, "mean bond length": {"bar": "missed, with an error in a change of 2.7% among films, against a bar of 2% and 22% for predicting no change", "least_change_taken_as_resolved": "4%"}, "mean coordination number": {"bar": "missed, with an error in a change of 13% (15% among films), against a bar of 10% and 69% for predicting no change", "least_change_taken_as_resolved": "17%"}}}, "caution": "Some of these results are doubtful; see the notes after them.", "atoms_in_the_cell": {"Al": 10, "B": 8, "N": 30, "O": 30, "Si": 24}, "density_g_per_cm3": 2.632, "youngs_modulus_gpa": 116.991, "mean_coordination": 3.81, "mean_bond_length_angstrom": 1.69, "formation_energy_ev_per_atom": -1.93, "bulk_modulus_gpa": 76.358, "shear_modulus_gpa": 46.998, "failures": [], "structure_from_the_learned_potential": {"cubic_cell_side_angstrom": 10.693, "positions_angstrom": {"Al": [[8.989, 5.133, 2.993], [1.55, 7.069, 10.492], [9.883, 3.284, 5.731], [6.255, 5.228, 8.998], [6.133, 8.266, 7.675], [3.138, 0.635, 8.231], [8.721, 7.922, 1.374], [1.815, 4.548, 6.882], [9.476, 0.578, 5.878], [1.926, 0.998, 10.378]], "B": [[7.969, 7.535, 9.549], [6.485, 5.614, 4.299], [9.968, 8.874, 6.709], [8.04, 7.892, 5.931], [4.809, 10.277, 3.31], [10.172, 8.933, 10.344], [6.6, 9.585, 1.729], [3.8, 7.015, 8.714]], "N": [[7.376, 4.719, 3.661], [6.915, 8.284, 1.316], [0.736, 6.519, 8.799], [8.177, 6.143, 1.58], [4.04, 7.005, 5.376], [9.384, 7.668, 6.078], [1.256, 6.313, 6.115], [10.278, 6.093, 3.853], [0.685, 8.943, 7.076], [0.815, 3.769, 8.227], [5.344, 2.12, 0.687], [3.069, 10.465, 6.553], [3.355, 6.722, 10.031], [6.731, 7.968, 5.917], [3.178, 4.25, 0.832], [2.596, 5.12, 3.725], [1.255, 6.196, 1.462], [9.921, 1.203, 1.945], [6.142, 5.317, 5.701], [6.101, 6.807, 3.555], [5.124, 6.617, 8.068], [4.989, 9.49, 4.5], [5.25, 10.11, 1.917], [9.589, 4.012, 1.655], [0.191, 1.625, 9.945], [9.169, 4.946, 6.214], [1.311, 3.27, 2.669], [4.144, 0.866, 3.315], [9.714, 2.017, 7.023], [7.365, 2.127, 2.603]], "O": [[8.546, 0.467, 4.415], [9.528, 10.093, 10.552], [7.515, 2.942, 5.519], [3.529, 4.767, 6.861], [7.043, 4.19, 7.898], [7.766, 10.267, 2.061], [0.968, 3.743, 5.52], [5.321, 5.992, 1.129], [7.238, 3.951, 0.281], [8.088, 1.554, 0.014], [0.765, 8.649, 10.46], [0.464, 0.258, 5.333], [3.296, 2.214, 9.285], [5.369, 9.77, 7.359], [2.986, 2.601, 4.956], [2.953, 7.697, 7.867], [5.339, 3.149, 4.035], [9.203, 7.818, 10.277], [5.122, 1.185, 5.776], [7.433, 6.303, 9.732], [9.738, 2.935, 4.013], [9.505, 4.844, 9.861], [1.398, 1.07, 7.684], [7.477, 8.45, 8.731], [9.104, 9.878, 6.86], [4.866, 4.378, 9.817], [1.762, 7.687, 3.739], [3.026, 1.486, 0.969], [10.196, 8.23, 2.221], [2.736, 10.396, 9.601]], "Si": [[0.513, 7.102, 2.785], [10.359, 2.793, 2.497], [1.396, 7.451, 7.499], [2.497, 6.567, 4.677], [4.691, 5.836, 6.493], [6.967, 3.126, 3.94], [1.408, 10.459, 6.504], [7.027, 2.436, 0.906], [7.479, 4.389, 6.372], [8.465, 0.806, 2.868], [1.957, 3.592, 4.215], [8.621, 4.797, 0.549], [4.644, 10.326, 6.03], [10.155, 6.184, 5.53], [2.034, 4.75, 2.034], [4.472, 0.963, 1.632], [4.398, 1.966, 4.551], [6.53, 6.754, 1.876], [0.012, 5.042, 8.884], [3.991, 2.931, 10.619], [4.144, 5.487, 0.172], [0.177, 2.101, 8.239], [5.425, 7.859, 4.708], [9.623, 0.997, 0.236]]}}, "structure_relaxed_by_dft": {"cubic_cell_side_angstrom": 10.679, "positions_angstrom": {"Al": [[8.977, 5.121, 2.98], [1.565, 7.086, 10.492], [9.847, 3.274, 5.704], [6.264, 5.186, 9.021], [6.13, 8.255, 7.687], [3.142, 0.641, 8.213], [8.699, 7.947, 1.386], [1.822, 4.532, 6.863], [9.451, 0.57, 5.872], [1.924, 0.987, 10.352]], "B": [[7.983, 7.504, 9.546], [6.48, 5.606, 4.285], [9.967, 8.858, 6.701], [8.041, 7.894, 5.956], [4.806, 10.272, 3.305], [10.168, 8.927, 10.33], [6.577, 9.559, 1.698], [3.811, 7.014, 8.712]], "N": [[7.36, 4.707, 3.639], [6.878, 8.267, 1.256], [0.757, 6.512, 8.801], [8.172, 6.15, 1.58], [4.045, 6.999, 5.37], [9.384, 7.645, 6.091], [1.26, 6.3, 6.109], [10.259, 6.089, 3.846], [0.693, 8.931, 7.069], [0.833, 3.759, 8.22], [5.324, 2.122, 0.677], [3.064, 10.47, 6.536], [3.366, 6.735, 10.032], [6.732, 7.96, 5.922], [3.148, 4.248, 0.823], [2.583, 5.119, 3.73], [1.257, 6.212, 1.47], [9.898, 1.197, 1.938], [6.141, 5.306, 5.691], [6.122, 6.82, 3.552], [5.132, 6.598, 8.071], [4.992, 9.487, 4.495], [5.242, 10.107, 1.903], [9.575, 4.013, 1.628], [0.188, 1.621, 9.929], [9.146, 4.933, 6.194], [1.302, 3.273, 2.666], [4.131, 0.872, 3.312], [9.695, 2.016, 7.005], [7.338, 2.111, 2.585]], "O": [[8.52, 0.467, 4.41], [9.5, 10.078, 10.538], [7.514, 2.932, 5.503], [3.533, 4.755, 6.846], [7.034, 4.168, 7.893], [7.765, 10.208, 2.07], [0.944, 3.746, 5.509], [5.31, 5.95, 1.156], [7.219, 3.955, 0.258], [8.066, 1.548, 0.009], [0.779, 8.662, 10.444], [0.449, 0.251, 5.323], [3.271, 2.215, 9.266], [5.358, 9.751, 7.36], [2.971, 2.603, 4.969], [2.963, 7.691, 7.858], [5.321, 3.15, 4.028], [9.209, 7.797, 10.281], [5.119, 1.19, 5.774], [7.445, 6.268, 9.742], [9.702, 2.945, 3.987], [9.495, 4.818, 9.83], [1.393, 1.065, 7.68], [7.497, 8.411, 8.714], [9.086, 9.854, 6.847], [4.843, 4.368, 9.805], [1.761, 7.688, 3.749], [3.012, 1.488, 0.967], [10.176, 8.243, 2.233], [2.759, 10.376, 9.585]], "Si": [[0.51, 7.109, 2.794], [10.34, 2.793, 2.476], [1.407, 7.438, 7.495], [2.503, 6.564, 4.681], [4.699, 5.827, 6.491], [6.95, 3.117, 3.928], [1.405, 10.451, 6.497], [7.004, 2.439, 0.892], [7.468, 4.376, 6.368], [8.442, 0.792, 2.857], [1.947, 3.588, 4.211], [8.601, 4.815, 0.531], [4.64, 10.315, 6.027], [10.142, 6.166, 5.526], [2.022, 4.759, 2.042], [4.459, 0.966, 1.631], [4.382, 1.967, 4.553], [6.521, 6.746, 1.868], [0.044, 5.032, 8.891], [3.969, 2.933, 10.603], [4.127, 5.484, 0.182], [0.17, 2.1, 8.22], [5.433, 7.859, 4.708], [9.604, 0.997, 0.231]]}}, "notes_on_the_results": {"known_limit": "Over the 6 cells of amorphous Si₅₆Al₂₄B₂₀ oxynitride with 49% N, 9 of the 49 B atoms have only two neighbours. The learned potential's fast quench often leaves such atoms, so boron's coordination here, and the properties that depend on it, needn't be a real glass's."}, "run_times": ["melt and quench on the learned potential PET-MAD-S 1.6, 6 runs (97 to 102 atoms): 2,800 to 5,956 s each on 4 vCPUs (AMD EPYC, Intel Xeon).", "r²SCAN+rVV10 relaxation in VASP, 6 runs (97 to 102 atoms): 196 to 438 s each on 16 vCPUs (AMD EPYC, Intel Xeon).", "r²SCAN response to a field in VASP, 4 runs (97 to 102 atoms): 472 to 1,230 s each on 16 vCPUs (AMD EPYC, Intel Xeon).", "r²SCAN+rVV10 force constants in VASP, 4 runs (97 to 102 atoms): 424 to 657 s each on 16 vCPUs (AMD EPYC).", "r²SCAN+rVV10 elastic constants in VASP, 6 runs (97 to 102 atoms): 547 to 957 s each on 16 vCPUs (AMD EPYC, Intel Xeon).", "HSE06 levels in VASP, 4 runs (97 to 102 atoms): 112 to 125 s each on 16 vCPUs (AMD EPYC).", "r²SCAN optical spectrum in VASP, 4 runs (97 to 102 atoms): 329 to 767 s each on 16 vCPUs (AMD EPYC, Intel Xeon)."]}